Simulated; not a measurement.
{"formula": "ScPtSn", "space_group": "P-62c", "property": "electric field gradients and quadrupole couplings", "method": {"name": "r²SCAN", "program": "dft", "known_error": "These runs use's own PAW data, which differ from the ground state's."}, "notes": ["The gradients are for atoms at rest. Vzz is the tensor's principal value of largest size. A coupling is the size of eQVzz/h, for the isotope's tabulated quadrupole moment Q (Stone, IAEA, INDC(NDS)-0833, 2021). A site's number counts its element's sites in the structure's order.", "Spin–orbit coupling is left out, which can move the gradients at and beside Pt and Sn. In our tests it moved some heavy elements' by next to nothing, and Bi's in Bi₂Se₃ by over half.", "The remaining notes are on the crystal's structure and ground state.", "A real form can lie above another if it is made at high pressure or temperature. DFT can also misrank two forms, as r²SCAN puts rutile above anatase, and hcp Co above bcc."], "caution": "Some of these results are doubtful; see the notes after them.", "structure": {"cell": {"a": 7.414, "c": 7.357}, "sites": [["Sc", "6h", 0.0181, 0.4041, 0.25], ["Pt", "2b", 0, 0, 0.25], ["Pt", "4f", "1/3", "2/3", 0.5377], ["Sn", "6g", 0.7264, 0, 0]], "relaxed_in": "r²SCAN", "starting_structure": "a measured one from the Crystallography Open Database"}, "values": {"sites": {"Sc": {"Vzz_1e21_V_per_m2": -2.29, "asymmetry": 0.58, "isotope": "45Sc", "quadrupole_coupling_size_MHz": 12.2, "highest_NQR_line_MHz": 2.52}, "Pt1": {"Vzz_1e21_V_per_m2": 19.8, "asymmetry": 0.0, "Vzz_axis": "along c"}, "Pt2": {"Vzz_1e21_V_per_m2": 9.52, "asymmetry": 0.0, "Vzz_axis": "along c"}, "Sn": {"Vzz_1e21_V_per_m2": -9.95, "asymmetry": 0.79}}}, "ground_state": {"method": "r²SCAN", "program": "dft", "energy_above_hull_meV_per_atom": 28, "magnetic_order": "none"}, "notes_on_the_results": {"notes": ["At Pt2, a coarser mesh of k-points changes the gradient by 8%.", "By Löwdin's projections in the DFT code, Pt1's d orbitals hold 9.01 electrons, and dxy + dx²−y² − (dxz + dyz)/2 − dz² is +0.03, with z along the axis of Vzz; Pt2's d orbitals hold 9.04 electrons, and dxy + dx²−y² − (dxz + dyz)/2 − dz² is −0.03, with z along the axis of Vzz. These counts move charge from anions to cations, so they compare only between sites with like neighbours, and to about 0.03 electron. A positive imbalance makes Vzz more positive, but uneven p orbitals, which aren't counted, often outweigh it.", "The gradient at Pt1 and Pt2 is what is left of large parts that cancel.", "At Sc and Sn, a coarser mesh of k-points may change the gradient by up to a quarter, or by 0.04 × 10²¹ V/m² where it is small.", "We haven't compared a gradient at Pt1 and Pt2 with measurement, so the known error doesn't cover it.", "The remaining notes are on the crystal's structure and ground state.", "The crystal lies 28 meV per atom above another structure of this formula, one from OQMD in space group F-43m."]}, "run_times": {"this_property": ["r²SCAN single point with electric field gradients (18 atoms, 9×9×9 k-mesh): 2.1 min on 4 vCPUs (Intel Xeon).", "r²SCAN single point with electric field gradients on a coarser k-mesh as a check (18 atoms, 7×7×7 k-mesh): 2.5 min on 4 vCPUs (Intel Xeon).", "r²SCAN single point (18 atoms, 7×7×7 k-mesh): 27 s on 16 vCPUs (AMD EPYC).", "Together these used 26 vCPU-minutes."]}}